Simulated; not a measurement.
{"formula": "CaAl4O7", "space_group": "C2/c", "property": "point defect", "of": {"defect": "interstitial H"}, "method": {"name": "HSE06 supercell at one k-point, with the atoms held where r²SCAN left them after a search in PBEsol, and corrected for its size", "program": "VASP 6.6.1, with our DFT code for the band gap and the permittivities, and pydefect 0.10.1 for the correction", "known_error": "Hydrogen's levels were 0.09 eV from measured ones on average in eight semiconductors, though in wide gaps it came out deep where a shallow state is also seen."}, "notes": ["Charges from +1 to −1 were calculated, in a supercell of 96 atoms whose images lie 10.4 Å apart. There, at one mean-value k-point, away from Γ, VASP relaxed eleven defect structures with PBEsol, and then, with r²SCAN, the best at each charge that the defect held. A relaxation stops, often at its first step in the second functional, once it is predicted to gain under 4 meV more in the first or 8 meV in the second, and that gain is counted. One that runs out of steps may have up to 50 meV left. The size correction (after Kumagai and Oba) uses a static permittivity of 6.2 to 13.5 by axis.", "Only its likeliest places were calculated, so a lower one may have been missed. Only the nearest neighbours are listed, so longer bonds may be left out.", "The remaining notes are on the crystal's structure and ground state.", "The gap in r²SCAN is typically 20 to 30% too narrow, by our tests."], "caution": "Some of these results are doubtful; see the notes after them.", "values": {"host_band_gap_eV": 5.83, "stable_charges": [1, -1], "transition_levels": [{"charges": "+1/-1", "above_valence_band_eV": 4.04, "below_conduction_band_eV": 1.79}]}, "structure": {"cell": {"a": 12.855, "b": 8.876, "c": 5.449, "beta": 106.51}, "sites": [["Ca", "4e", 0, 0.1937, 0.25], ["Al", "8f", 0.1204, 0.4405, 0.7442], ["Al", "8f", 0.1632, 0.0861, 0.8038], ["O", "4e", 0, 0.4681, 0.25], ["O", "8f", 0.1152, 0.0532, 0.0689], ["O", "8f", 0.1185, 0.2549, 0.6489], ["O", "8f", 0.1929, 0.4436, 0.0808]], "relaxed_in": "r²SCAN", "starting_structure": "a measured one from the Crystallography Open Database"}, "ground_state": {"method": "r²SCAN", "program": "our DFT code", "energy_above_hull_meV_per_atom": 3, "magnetic_order": "none"}, "notes_on_the_results": {"notes": ["VASP then ran HSE06 on three of the defect's structures and on the perfect cell, with the atoms held. Those are the states that were stable in r²SCAN or might become so, and the hybrid hasn't tested any other charge. The valence-band top is the perfect cell's highest level, moved by r²SCAN's step from its k-point to the true top, and the gap of 5.8 eV is HSE06's by our DFT code.", "As the Fermi level rises through the gap, the defect's charge goes from +1 to −1. (+1/−1) lies 4.04 eV above the valence-band top and 1.79 eV below the conduction-band bottom. It takes more than one electron at once (negative U), and there the charge 0 lies 0.88 eV higher.", "Counting from the valence-band top, the study from r²SCAN's energies, in the same gap, has (+1/−1) at 3.96 eV.", "At a charge of +1, it has 1 O at 0.98 Å. At a charge of −1, it has 2 Al at 1.75 to 1.79 Å.", "HSE06 often makes so wide a gap too narrow, by a few tenths of an eV or, in the widest, by over 2 eV, so levels may lie further from one edge or both than is given, and one just inside the true gap may be missed."]}, "run_times": {"this_property": ["Our DFT code, r²SCAN single point (24 atoms, 36 k-points): 13 s on 4 vCPUs (AMD EPYC).", "Our DFT code, HSE06 single point (24 atoms, 30 k-points): 58 s on 16 vCPUs (AMD EPYC).", "Our DFT code, r²SCAN single point with band energies (24 atoms, 60 k-points, bands at 4 k-points): 16 s on 4 vCPUs (AMD EPYC).", "Our DFT code, r²SCAN DFPT Γ-point phonons, permittivity and Born charges with their ground state (24 atoms, 36 k-points, further k-points of its own for the field's response): 36 s on 16 vCPUs (AMD EPYC).", "pydefect, finite-size charge corrections, 13 runs: 2 to 3 s each on 4 vCPUs (AMD EPYC), summing to 30 s.", "Its runs, timed or not, include those on the perfect crystal, and the semilocal search for the defect's structures."]}}